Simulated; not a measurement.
{"formula": "Cd2GeO4", "space_group": "Pnma", "property": "relaxed structure and ground state", "method": {"name": "LAK", "program": "VASP 6.6.1", "in_general": "The crystal is relaxed with density functional theory in VASP, a plane-wave PAW code, using LAK, a meta-GGA functional, with spin. DFT starts from a learned potential's guess (PET-MAD or PET-OMat) where that lies near the starting structure, and from the starting structure too where the guess goes far. A few collinear magnetic orders are tried wherever a moment survives, and the relaxation keeps the starting symmetry unless such an order lowers it. All this is at 0 K, for perfectly ordered crystals, without zero-point energy, spin–orbit coupling, a Hubbard U or long-range dispersion forces. VASP gives the energies, forces and stresses, and our own optimiser moves the atoms and the cell, with the stress corrected for the finite cutoff."}, "values": {"volume_Å3_per_atom": 14.23, "density_g_per_cm3": 6.03, "formation_energy_eV_per_atom": -1.666, "band_gap_eV": 1.77, "least_direct_gap_eV": 1.77, "magnetic_order": "none"}, "structure": {"cell": {"a": 11.317, "b": 6.68, "c": 5.269}, "sites": [["Cd", "4a", 0, 0, 0], ["Cd", "4c", 0.219, 0.25, 0.4886], ["Ge", "4c", 0.4015, 0.25, 0.9338], ["O", "4c", 0.0461, 0.25, 0.7098], ["O", "4c", 0.4035, 0.25, 0.2671], ["O", "8d", 0.1647, 0.54, 0.2807]], "relaxed_in": "LAK", "starting_structure": "a measured one from the Crystallography Open Database", "before_relaxation": {"space_group": "Pnma", "cell": {"a": 11.12, "b": 6.57, "c": 5.19}, "sites": [["Cd", "4a", 0, 0, 0], ["Cd", "4c", 0.221, 0.25, 0.478], ["Ge", "4c", 0.4, 0.25, 0.93], ["O", "4c", 0.041, 0.25, 0.706], ["O", "4c", 0.4, 0.25, 0.254], ["O", "8d", 0.164, 0.528, 0.276]]}}, "measured": ["Measured at an unlisted temperature: a = 11.120 Å, b = 6.570 Å and c = 5.190 Å (Kristallografiya 17, 217, 1972; COD 1525661). The relaxed volume is 5.0% larger. In the measured cell, the relaxed fractional coordinates put every atom within 0.09 Å of its measured place."], "notes_on_the_results": {"notes": ["Relaxed Cd₂GeO₄: space group Pnma, 28 atoms in the primitive cell, 14.23 Å³ per atom, 6.03 g/cm³", "Neighbours: Cd1 has 6 O (2 at 2.32, 2 at 2.34 and 2 at 2.39 Å) [CdO₆ octahedron, angles 72 to 108°]. Cd2 has 6 O at 2.28 to 2.46 Å [CdO₆ octahedron, angles 69 to 114°]. Ge has 4 O (1 at 1.76, 2 at 1.78 and 1 at 1.80 Å) [GeO₄ tetrahedron, angles 101 to 117°]. O1 has 1 Ge at 1.80 Å and 3 Cd (1 at 2.28 and 2 at 2.32 Å). O2 has 1 Ge at 1.76 Å and 3 Cd (2 at 2.34 and 1 at 2.39 Å). O3 has 1 Ge at 1.78 Å and 3 Cd (1 at 2.31, 1 at 2.39 and 1 at 2.46 Å). The shortest Cd–Ge distance is 3.04 Å and Cd–Cd 3.34 Å.", "Formation energy: −1.666 eV per atom, from hcp Cd (space group P6_3/mmc), Ge (space group Fd-3m) and O₂ molecules.", "Magnetism: no moments survive from a start with parallel spins.", "Band gap (LAK): 1.77 eV, direct, at Γ."]}, "run_times": {"this_calculation": ["The learned potential PET-MAD, first guess at the structure, which DFT may not use (28 atoms): 11 s on 4 vCPUs (AMD EPYC).", "VASP, LAK single point (28 atoms, 18 k-points, spin-polarised, light settings): 14 min on 4 vCPUs (AMD EPYC).", "VASP, LAK single point (28 atoms, 48 k-points): 7.0 min on 16 vCPUs (AMD EPYC).", "The learned potential PET-OMat, finite-difference Hessian to precondition DFT's relaxation (28 atoms): 12 s on 4 vCPUs (AMD EPYC).", "VASP, LAK relaxation (28 atoms, 18 k-points, 6 steps): 20 min on 16 vCPUs (AMD EPYC).", "VASP, LAK single point with band energies (28 atoms, 24 k-points, bands at 72 k-points): 18 min on 16 vCPUs (AMD EPYC).", "Together these used 13 vCPU-hours."]}}